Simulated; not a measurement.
{"formula": "Ni2O(PO4)", "space_group": "Pnma", "property": "magnetic moments under pressure", "method": {"name": "r²SCAN+U (U = 2.4 eV on Ni), from cells of slightly less and more volume with the shape and atoms relaxed, at 0 K", "program": "dft", "known_error": "In our tests of r²SCAN on three strongly magnetic metals, the net moment's fall with pressure was within 12% of the measured one in two of them, but three times too small in YFe₂, and in 29 crystals whose d ln m/d ln V was 1 or more, another meta-GGA found no magnetic order in half, and typically differed by a factor of two in the rest."}, "notes": ["The remaining notes are on the crystal's structure and ground state.", "r²SCAN+U can choose the wrong magnetic order, or give one to a crystal that really has none."], "caution": "The crystal's structure or ground state is in some doubt; see the notes after the results.", "structure": {"cell": {"a": 7.066, "b": 6.257, "c": 7.472}, "sites": [["Ni", "4a", 0, 0, 0], ["Ni", "4c", 0.141, 0.25, 0.2765], ["P", "4c", 0.379, 0.25, 0.8616], ["O", "4c", 0.0525, 0.25, 0.5244], ["O", "4c", 0.1951, 0.25, 0.9766], ["O", "4c", 0.3977, 0.25, 0.36], ["O", "8d", 0.1321, 0.5557, 0.2336]], "relaxed_in": "r²SCAN+U (U = 2.4 eV on Ni)", "starting_structure": "a calculated one from the Materials Project"}, "values": {"log_moment_slope_with_log_volume": 0.64, "hydrostatic_bulk_modulus_GPa": 138}, "ground_state": {"method": "r²SCAN+U", "program": "dft", "energy_above_hull_meV_per_atom": 47, "magnetic_order": "ferromagnetic"}, "notes_on_the_results": {"notes": ["With 2% less and more volume (steps of 0.02 in ln V), and the shape and atoms relaxed, in the same magnetic order, the pressure changes by +2.92 and −2.58 GPa, which is a bulk modulus of 138 GPa. Each 1% of volume changes a by 0.54%, b by 0.24% and c by 0.22%.", "The integral of the spin density's size, which is 0.44 μB per atom, changes by −1.28% when squeezed and by +1.27% when stretched, so d ln m/d ln V is 0.64. The net moment doesn't change.", "The remaining notes are on the crystal's structure and ground state.", "Another structure of this formula, one from the Materials Project in space group I4_1/amd, lies 14 meV per atom below the crystal.", "The gap depends on the magnetic order: on the k-points of the final runs in r²SCAN+U, an order with opposed spins at +6.3 meV per Ni has a gap of about 0.3 eV, where the given order has none.", "The crystal comes out as a metal with its U, which suits insulators: a U favours moments, and an order of charges or orbitals that would open a gap can be missed."]}, "run_times": {"this_property": ["r²SCAN+U relaxation in a fixed cell, 8 runs (32 atoms, 256 k-points, spin-polarised): from 2.4 min (4 steps) to 3.8 min (5 steps) on 16 vCPUs (Intel Xeon), summing to 25 min."]}}